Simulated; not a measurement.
{"formula": "MgPd3", "space_group": "P6_3/mmc", "property": "magnetic ground state among collinear orders", "method": {"name": "r²SCAN", "program": "dft", "known_error": "On metals with no moment on V to Ni or in an f shell in our tests, it told rightly whether a magnet has a net moment or is an antiferromagnet in 4 of 7, gave moments to 7 of 18 that have no magnetic order, and made weak magnets' moments several times too large. Its competing phases and elements may have used any of our builds. Put on one zero, their energies agreed within 0.13 meV per atom in nine of ten, but about one magnetic run in fifty ended in another state."}, "notes": ["The moments are spins alone, and a site's is that within a sphere whose radius is about 0.4 of its atom's shortest bond."], "caution": "Some of these results are doubtful; see the notes after them.", "values": {"magnetic_order": "ferromagnetic", "kind_of_order_is_decided_in_this_method": false, "net_moment_μB_per_formula_unit": 0.16, "magnetisation_T": 0.03, "site_moments_μB": {"Pd": 0.06}, "spin_polarisation_at_fermi_level_percent": -13}, "structure": {"cell": {"a": 5.587, "c": 4.514}, "sites": [["Mg", "2c", "1/3", "2/3", 0.25], ["Pd", "6h", 0.8333, 0.6666, 0.25]], "relaxed_in": "r²SCAN", "starting_structure": "a calculated one from the Alexandria database"}, "ground_state": {"method": "r²SCAN", "program": "dft", "energy_above_hull_meV_per_atom": 21}, "notes_on_the_results": {"notes": ["The polarisation is averaged over about 0.1 eV, and is negative since it favours the minority spin.", "The crystal lies 21 meV per atom above another structure of this formula, one from the Materials Project in space group I4/mmm.", "The magnetic order is undecided, since the lowest states are too close to rank with confidence. The values are for one of them. DFT often gives a metal weak moments that the real one lacks, so this one's may not be real.", "This is the lowest state found from seven collinear starts. With the full k-points, and relaxed only where that promised a gain, the best other state, which has no moments, lies 0.2 meV per Pd higher."]}}